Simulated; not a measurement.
{"formula": "La3Ag2Au9", "space_group": "Immm", "property": "Mössbauer parameters", "of": {"nucleus": "197Au"}, "method": {"name": "r²SCAN", "program": "dft", "known_error": "Those of linear gold(I) were 11 to 38% too small, and those of square-planar gold(III) up to 1.9 mm/s off, most of all where the measured one is near zero."}, "notes": ["Spin–orbit coupling is left out, which can move the gradients at and beside Au. In our tests it moved some heavy elements' by next to nothing, and Bi's in Bi₂Se₃ by over half.", "Where the asymmetry is near 1, the signs and Vzz's axis say little.", "The line was fitted to shifts from −1.47 to +2.45 mm/s, so one outside that range may be further off."], "caution": "Some of these results are doubtful; see the notes after them.", "values": {"sites": {"Au1": {"isomer_shift_mm_per_s": null, "quadrupole_splitting_mm_per_s": 1.17, "Vzz_1e21_V_per_m2": 11.0, "asymmetry": 0.21, "Vzz_axis": "along a"}, "Au2": {"isomer_shift_mm_per_s": null, "quadrupole_splitting_mm_per_s": 2.04, "Vzz_1e21_V_per_m2": 19.0, "asymmetry": 0.27, "Vzz_axis": "at 86° to its shortest bond (to Au)"}, "Au3": {"isomer_shift_mm_per_s": null, "quadrupole_splitting_mm_per_s": -1.81, "Vzz_1e21_V_per_m2": -15.4, "asymmetry": 0.83, "Vzz_axis": "towards a neighbouring Au"}}}, "structure": {"cell": {"a": 4.603, "b": 9.717, "c": 13.779}, "sites": [["La", "2a", 0, 0, 0], ["La", "4i", 0, 0, 0.2936], ["Ag", "4h", 0, 0.1818, 0.5], ["Au", "2d", 0.5, 0, 0.5], ["Au", "8l", 0, 0.2881, 0.1313], ["Au", "8l", 0, 0.361, 0.3395]], "relaxed_in": "r²SCAN", "starting_structure": "a calculated one from the Alexandria database"}, "ground_state": {"method": "r²SCAN", "program": "dft", "energy_above_hull_meV_per_atom": 45, "magnetic_order": "none"}, "notes_on_the_results": {"notes": ["The parameters are for atoms at rest. Velocities are for the γ ray of 77.3 keV. The splitting has the sign of eQVzz, for the ground level's tabulated quadrupole moment Q of +547 mb (Stone, IAEA, INDC(NDS)-0833, 2021). A site's number counts its element's sites in the structure's order.", "At Au1 the isomer shift comes out as +2.11 mm/s.", "At Au1, a coarser mesh of k-points changes the quadrupole splitting by 0.07 mm/s.", "At Au2 the isomer shift comes out as +3.94 mm/s.", "At Au3 the isomer shift comes out as +3.81 mm/s.", "By Löwdin's projections in the DFT code, Au1's d orbitals hold 9.74 electrons, and dxy + dx²−y² − (dxz + dyz)/2 − dz² is −0.03, with z along the axis of Vzz; Au2's d orbitals hold 9.70 electrons, and dxy + dx²−y² − (dxz + dyz)/2 − dz² is 0.00, with z along the axis of Vzz; Au3's d orbitals hold 9.69 electrons, and dxy + dx²−y² − (dxz + dyz)/2 − dz² is 0.00, with z along the axis of Vzz. These counts move charge from anions to cations, so they compare only between sites with like neighbours, and to about 0.03 electron. A positive imbalance makes Vzz more positive, but uneven p orbitals, which aren't counted, often outweigh it.", "The isomer shift is against a source in Pt, from the density at the nucleus by a straight line that is fitted to the measured shifts of 12 sites. It misses those by nearly a fifth of their range, so the shift isn't given as a value."]}, "run_times": {"this_property": ["r²SCAN single point with electric field gradients (14 atoms, 675 k-points): 3.2 min on 4 vCPUs (Intel Xeon).", "r²SCAN single point with electric field gradients on a coarser k-mesh as a check (14 atoms, 288 k-points): 1.7 min on 4 vCPUs (Intel Xeon).", "r²SCAN single point (14 atoms, 288 k-points): 31 s on 16 vCPUs (Intel Xeon).", "Together these used 28 vCPU-minutes."]}}